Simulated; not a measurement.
{"step": "cod* → cyclo[CH2CH2CHCHCH2CHCHCH]* + H*", "abbreviations": {"cod": "1,5-cyclooctadiene, C8H12"}, "face": "IrAl(110)", "about": "Part of a network of reactions for the thermal atomic layer deposition of IrAl on itself. The slab was cut from the crystal at rev-vdW-DF2's lattice (a = 3.006 Å), and is 6.5 Å thick, with its lowest 50% of atoms held and Al and Ir outermost. In rev-vdW-DF2 it had the lowest surface energy, by only 1 to 3%, of 8 endings of 5 low-index faces that aren't polar, each in its smallest cell, at chemical potentials midway between those of the film's equilibria with its two neighbouring solids. In rev-vdW-DF2's tests of this slab with Cl, CO and an adatom, a finer k-mesh than the energies' moved an energy of adsorption by up to 0.04 eV (2.2%), a wider cell (where the site was the same) by 0.02 eV (1.0%), and more held layers by 0.08 eV (4.1%), where the percentages are of those energies' mean size.", "method": "Plane-wave PAW DFT in our DFT code. rev-vdW-DF2 made the structures and vibrations, from starts that learned potentials proposed, and r²SCAN+rVV10, optB88-vdW and RPBE are single points on those structures. optB88-vdW is close kin to rev-vdW-DF2, so their agreement shows little, and RPBE has no dispersion, so it binds large fragments too weakly. A star marks what is adsorbed. Each fragment is alone in its cell on a clean face, where a film that grows is crowded and rough. Energies are electronic, with no zero-point energy unless they say so. The slab is Al32Ir32, with its lowest 32 atoms held, in a cell of 1.02 nm² by 25 Å, with a dipole correction. Its k-mesh is 2×2 shifted for structures and 3×3 for energies, which are extrapolated from a Gaussian smearing of 0.2 eV. Each energy had a search for lower electronic states. rev-vdW-DF2's also tested for a magnet, and the other methods have spin only where it found one. Wavenumbers are with the slab held still, so by the reduced mass the stretch of a bond to one of its atoms is too low, by up to about half where that atom is much the lighter. Reactants and products are each at their lowest found, and apart, from runs that aren't among those timed here. Free molecules and solids were relaxed in rev-vdW-DF2 too, in cells and meshes of their own, and each method has one cutoff for them and the slab. Atoms count as bonded within 1.22 times the sum of their covalent radii plus 0.1 Å, and hollows of different stacking aren't told apart.", "search": "The learned potential PET-MAD began 18 scans and 40 guesses with the bonds half made, and refined the lowest, which it also tried at 24 other places. Another learned potential climbed from 32 copies of the lowest tops. DFT tried 1 of the lowest paths, and a lower one may exist. Moves between sites and conformers are taken to be faster than the step. One calculator jumped between all these structures, which is the likely cause of any warning on its trajectory's energy.", "known_errors": ["Against 15 barriers of small molecules on Ru, Rh, Ir and NiAl, derived from measurements (three are those of functionals that match molecular beams, one of them RPBE), the mean absolute error was 0.41 eV (46% of the mean size) in rev-vdW-DF2, 0.50 (55%) in r²SCAN+rVV10, 0.35 (39%) in optB88-vdW and 0.16 (18%) in RPBE. On average rev-vdW-DF2 put the 7 from the gas 0.56 eV (77%) too low, the 5 splittings on the surface 0.29 eV (31%) too low and the 3 recombinations 0.28 eV (22%) too high. In rev-vdW-DF2, 29 differences between them of over 0.2 eV (0.87 on average) were 58% off, and 86% had the right sign. So rev-vdW-DF2 missed our pass mark (0.2 eV and 25%, with differences under 50% off and 85% right in sign). RPBE met it. Trends between faces are barely tested. No measured case had a halogen, a precursor or a large ligand, or was on Mo or a silicide.", "A random 162 steps were searched again on PET-MAD alone, about three times as hard and from another seed. In rev-vdW-DF2 its top was over 0.1 eV lower (about 14% of a typical barrier) in 24, and that much higher in 11. Only 10 of the lower ones were converged saddles that lead to the products, and those were at most 0.5 eV lower.", "As a test of the program alone, VASP made r²SCAN+rVV10 single points on the same structures for 1099 steps of smaller fragments without spin. Its barriers differed from our DFT code's by a mean 0.004 eV (0.6% of their mean size), and by at most 0.03."], "outcome": "The top is a saddle that was converged on DFT's forces, with a negative curvature along its mode. DFT relaxations from its two sides gave the structures before and after it. Those could stop at 0.05 eV/Å, so either may be a shelf and no true minimum.", "top_above_the_reactants_eV": {"rev-vdW-DF2": 0.8, "r²SCAN+rVV10": 0.83, "optB88-vdW": 0.88, "RPBE": 0.93, "range": "0.13 eV, 15% of their mean size (0.08 eV without RPBE)"}, "top_above_the_free_molecule_eV": {"rev-vdW-DF2": -1.05, "r²SCAN+rVV10": -1.41, "optB88-vdW": -0.79, "RPBE": 0.8, "range": "2.21 eV, 218% of their mean size (0.62 eV without RPBE)", "signs": "differ, but only by RPBE's"}, "reaction_energy_eV": {"rev-vdW-DF2": -0.01, "r²SCAN+rVV10": -0.1, "optB88-vdW": 0.05, "RPBE": 0.18, "range": "0.28 eV, of values near zero (0.15 eV without RPBE)", "signs": "differ"}, "rates": {"about": "By transition-state theory, at kT/h over the highest in free energy of the top and the two sides, with no tunnelling, diffusion or count of equivalent paths. Where two fragments meet, a constant is per site, and is to be multiplied by both coverages. The adsorbate's atoms vibrate harmonically on a rigid slab, with imaginary modes and those under 50 cm⁻¹ raised to that, which understates the entropy of what is loosely bound.", "°C": [200, 300, 400], "forward": {"rev-vdW-DF2_zero_point_change_to_the_top_eV": -0.2, "rev-vdW-DF2_prefactor_over_the_top_at_300_°C_per_s": "4.5e+12", "log10_rate_constant_per_s": {"rev-vdW-DF2": [6.2, 7.4, 8.2], "r²SCAN+rVV10": [6.0, 7.2, 8.1], "optB88-vdW": [5.4, 6.7, 7.7], "RPBE": [4.9, 6.3, 7.3], "range": [1.3, 1.1, 0.9], "range_without_RPBE": [0.8, 0.7, 0.5]}}, "backward": {"rev-vdW-DF2_zero_point_change_to_the_top_eV": -0.03, "rev-vdW-DF2_prefactor_over_the_top_at_300_°C_per_s": "3.9e+12", "log10_rate_constant_per_s": {"rev-vdW-DF2": [4.2, 5.6, 6.7], "r²SCAN+rVV10": [3.0, 4.7, 5.9], "optB88-vdW": [4.1, 5.6, 6.6], "RPBE": [5.0, 6.3, 7.2], "range": [2.0, 1.6, 1.3], "range_without_RPBE": [1.2, 0.9, 0.8]}}, "from_the_gas": {"about": "Of an ideal gas that is trapped at every collision, and then either leaves or takes this step, on 15 sites a nm².", "collisions_per_site_and_s_at_10_Pa": [7800.0, 7100.0, 6500.0], "log10_chance_per_collision": {"rev-vdW-DF2": [0.0, 0.0, 0.0], "r²SCAN+rVV10": [0.0, 0.0, 0.0], "optB88-vdW": [0.0, 0.0, -0.1], "RPBE": [-13.3, -12.0, -11.1], "range": [13.3, 12.0, 11.1], "range_without_RPBE": [0.0, 0.0, 0.1]}}}, "in_rev-vdW-DF2": {"apart": {"cod*": "C to 1 Ir (×4)", "cyclo[CH2CH2CHCHCH2CHCHCH]*": "C to 1 Al and 1 Ir; C to 1 Ir (×3); C to 1 Al", "H*": "H to 1 Ir"}, "along_the_path": {"before": {"eV_against_the_top_on_the_structures_mesh": -0.8, "parting_C8–H10_Å": 1.11, "bonded": "C to 1 Ir (×4)"}, "top": {"eV_against_the_top_on_the_structures_mesh": 0.0, "parting_C8–H10_Å": 1.64, "bonded": "C to 1 Ir (×4); H to 1 Al and 1 Ir"}, "after": {"eV_against_the_top_on_the_structures_mesh": -0.71, "parting_C8–H10_Å": 2.68, "bonded": "C to 1 Ir (×4); C to 1 Al; H to 1 Ir"}}, "at_the_top": {"bonds_to_the_slab_Å": {"C1–Ir(s)": [2.21], "C3–Ir(s)": [2.22], "H10–Ir(s)": [1.81], "H10–Al(s)": [1.95], "C11–Ir(s)": [2.27], "C13–Ir(s)": [2.2]}, "own_bonds_Å": {"C1–C3": 1.44, "C3–C5": 1.53, "C5–C8": 1.51, "C8–C11": 1.46, "C11–C13": 1.45, "C13–C15": 1.53, "C1–C18": 1.51, "C15–C18": 1.53}, "bader_charge_e": -0.62, "bader_charges_e": {"C1": -0.11, "C3": -0.12, "C5": 0.03, "C8": -0.15, "C11": -0.14, "C13": -0.1, "C15": 0.05, "C18": 0.03}, "work_function_eV": {"clean": 5.22, "with_it": 3.95}, "d_band_centre_of_the_bonded_atoms_when_clean_eV": -1.69, "largest_move_of_a_slab_atom_Å": 0.22, "wavenumbers_cm-1": "906i 100 111 114 181 203 220 239 318 335 353 397 453 486 565 644 670 708 765 798 805 839 856 896 943 954 985 1000 1039 1042 1087 1149 1180 1191 1212 1221 1229 1262 1298 1312 1325 1345 1352 1371 1376 1402 1410 1427 1445 2809 2835 2887 2889 2895 2910 2931 2947 2949 2965 2990", "structure_Å": "C1 0.00 0.00 2.08; H2 -0.23 -1.06 2.23; C3 -1.19 0.80 2.05; H4 -2.09 0.18 2.21; C5 -1.44 2.15 2.73; H6 -1.21 2.00 3.81; H7 -2.53 2.31 2.69; C8 -0.82 3.47 2.33; H9 -1.23 4.26 2.96; H10 -1.61 4.33 1.18; C11 0.57 3.73 1.95; H12 0.81 4.80 2.05; C13 1.73 2.89 2.11; H14 2.62 3.51 2.26; C15 1.75 1.73 3.11; H16 2.79 1.64 3.47; H17 1.17 2.07 3.98; C18 1.32 0.31 2.76; H19 1.31 -0.25 3.71; H20 2.14 -0.19 2.19; Ir(s) -0.48 0.46 -0.03; Al(s) -1.37 2.90 -0.13; Ir(s) -2.21 5.33 -0.21; Ir(s) 1.31 2.94 -0.05"}}, "notes": ["No barrier was sought between the gas and its adsorbed state."], "run_times": ["a search for a fragment's poses with the learned potential PET-MAD (84 atoms): 465 s on 16 vCPUs (AMD EPYC).", "a search for a step's saddles with the learned potential PET-MAD (84 atoms): 583 s on 16 vCPUs (Intel Xeon).", "rev-vdW-DF2 search for a saddle and its ends in our DFT code, with the learned potential PET-MAD choosing the steps (84 atoms): 273 s on 16 vCPUs (AMD EPYC).", "rev-vdW-DF2 relaxation of a slab in our DFT code (64 atoms): 18 s on 16 vCPUs (AMD EPYC).", "rev-vdW-DF2 single point on a slab in our DFT code, with a search for lower electronic states, 3 runs (64 to 84 atoms): 13 to 525 s each on 16 vCPUs (AMD EPYC, Intel Xeon).", "r²SCAN+rVV10 single point on a slab in our DFT code, with a search for lower electronic states, 2 runs (64 to 84 atoms): 79 to 293 s each on 16 vCPUs (AMD EPYC, Intel Xeon).", "optB88-vdW single point on a slab in our DFT code, with a search for lower electronic states, 2 runs (64 to 84 atoms): 30 to 195 s each on 16 vCPUs (AMD EPYC, Intel Xeon).", "RPBE single point on a slab in our DFT code, with a search for lower electronic states, 2 runs (64 to 84 atoms): 19 to 65 s each on 16 vCPUs (AMD EPYC).", "searches for saddles and their ends with a learned potential, and not DFT (84 atoms): 15 s on one shared H100.", "rev-vdW-DF2 force constants of an adsorbate by finite differences in our DFT code, 4 runs (84 atoms): 330 to 912 s each on 16 vCPUs (AMD EPYC, Intel Xeon)."]}